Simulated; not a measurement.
{"material": "amorphous B₀.₈Y₀.₂O₁.₅ on 4H-SiC", "family": "amorphous insulators on GaN and silicon carbide", "design": {"channel": "4H-SiC", "host": "B", "guest": "Y", "share": 0.2, "nitrogen": 0}, "what": "one periodic stack of amorphous B₀.₈Y₀.₂O₁.₅ and 4H-SiC(0001), with two interfaces", "formula": "Y9B37C120H24O81Si120", "method": "Quenched from the melt with the learned potential PET-MAD, and partly relaxed in r²SCAN with the channel's inner planes held. The barriers use this stack's line-up, HSE06 edges for the channel, and dielectric-dependent PBE0 edges for the vibrating glass. The channel is two mirrored halves, whose backs are capped with hydrogen and face each other across a gap.", "check_against_measurements": {"summary": "Barriers for holes were compared with 18 photoemission values from three groups, mostly of simple oxides on GaN. A change of insulator within one group's values was 0.63 eV off, against 1.03 eV for predicting no change, but among the metal oxides alone it was hardly better than predicting no change. Barriers for electrons failed the same check (1.6 eV off, no better than no change), and oxynitrides, the interface's own dipole and the other properties are unchecked.", "properties": {"barrier for holes": {"bar": "missed, with an error in a change of 0.63 eV, where 0.5 was allowed and predicting no change gives 1.03", "least_change_taken_as_resolved": "0.65 eV"}}, "failed": {"barrier for electrons": "an error in a change of 1.63 eV, against a bar of 0.50 and 1.60 for predicting no change"}}, "known_limit": "Against 12 measured cases on GaN and SiC, ten of this method's conduction edges were within about 0.8 eV, as often high as low. MgO's was about 3 eV too low, and that of an oxide of Al and Ti 1.5 eV too high. So a change in the barrier for electrons between insulators was no better than predicting none.", "caveats": ["By our own rule, a cell is partly crystallised if its cations' strongest Bragg peak is over half a perfect crystal's. Glassy ones have 0.15 to 0.4 of it, and some lie between.", "The hybrid's gaps of these glasses can miss those of real films by about 2 eV either way. Silica's is 9.9 eV against a measured 8.9 (Afanas'ev and Stesmans, 2000), and MgO's barriers on GaN are 2.3 eV for holes and 0.1 for electrons, against a measured 1.2 and 2.8 (Supardan and colleagues, 2019)."], "quench_ps": 14.4, "partly_crystallised": false, "strongest_bragg_peak_of_the_cations": 0.206, "barriers_ev": {"electrons": 2.515, "holes": 2.784}, "r2scan_gap_at_one_k_point_ev": 2.936, "largest_force_left_ev_angstrom": 0.104, "structure_from_learned_potential": {"lattice_angstrom": [[9.228, 5.328, 0.0], [-9.228, 5.328, 0.0], [0.0, 0.0, 46.281]], "sites_fractional": [["Si", 0.9995, 0.502, 0.5918], ["Si", 0.1676, 0.8372, 0.5941], ["Si", 0.9984, 0.0005, 0.5938], ["Si", 0.1596, 0.3332, 0.5909], ["Si", 0.3314, 0.6692, 0.5928], ["Si", 0.3355, 0.1761, 0.591], ["Si", 0.4972, 0.4989, 0.59], ["Si", 0.6652, 0.8344, 0.5934], ["Si", 0.4992, 0.0027, 0.5942], ["Si", 0.6694, 0.3393, 0.5898], ["Si", 0.832, 0.6631, 0.5915], ["Si", 0.8372, 0.1717, 0.5915], ["C", 0.167, 0.6707, 0.5789], ["C", 0.333, 0.0053, 0.5797], ["C", 0.1651, 0.1682, 0.5787], ["C", 0.3299, 0.5007, 0.5789], ["C", 0.4994, 0.8354, 0.5796], ["C", 0.501, 0.3358, 0.5767], ["C", 0.6656, 0.6674, 0.5792], ["C", 0.8318, 0.0007, 0.5793], ["C", 0.6673, 0.1687, 0.5796], ["C", 0.8352, 0.5022, 0.5767], ["C", 0.9985, 0.8331, 0.5799], ["C", 0.9988, 0.3364, 0.577], ["Si", 0.1668, 0.6677, 0.5381], ["Si", 0.333, 0.0006, 0.5384], ["Si", 0.166, 0.1664, 0.5378], ["Si", 0.3322, 0.5002, 0.5377], ["Si", 0.4998, 0.8339, 0.5384], ["Si", 0.5, 0.3334, 0.5367], ["Si", 0.6668, 0.6672, 0.5379], ["Si", 0.8329, 0.9998, 0.5382], ["Si", 0.6667, 0.1665, 0.5381], ["Si", 0.8341, 0.5006, 0.5369], ["Si", 0.9999, 0.8332, 0.5385], ["Si", 0.9997, 0.3339, 0.5371], ["C", 0.1667, 0.5, 0.5242], ["C", 0.3333, 0.8333, 0.5242], ["C", 0.1667, 1.0, 0.5242], ["C", 0.3333, 0.3333, 0.5242], ["C", 0.5, 0.6667, 0.5242], ["C", 0.5, 0.1667, 0.5242], ["C", 0.6667, 0.5, 0.5242], ["C", 0.8333, 0.8333, 0.5242], ["C", 0.6667, 1.0, 0.5242], ["C", 0.8333, 0.3333, 0.5242], ["C", 0.0, 0.6667, 0.5242], ["C", 0.0, 0.1667, 0.5242], ["Si", 0.1667, 0.5, 0.4833], ["Si", 0.3333, 0.8333, 0.4833], ["Si", 0.1667, 1.0, 0.4833], ["Si", 0.3333, 0.3333, 0.4833], ["Si", 0.5, 0.6667, 0.4833], ["Si", 0.5, 0.1667, 0.4833], ["Si", 0.6667, 0.5, 0.4833], ["Si", 0.8333, 0.8333, 0.4833], ["Si", 0.6667, 1.0, 0.4833], ["Si", 0.8333, 0.3333, 0.4833], ["Si", 0.0, 0.6667, 0.4833], ["Si", 0.0, 0.1667, 0.4833], ["C", 0.1667, 0.6667, 0.4697], ["C", 0.3333, 0.0, 0.4697], ["C", 0.1667, 0.1667, 0.4697], ["C", 0.3333, 0.5, 0.4697], ["C", 0.5, 0.8333, 0.4697], ["C", 0.5, 0.3333, 0.4697], ["C", 0.6667, 0.6667, 0.4697], ["C", 0.8333, 0.0, 0.4697], ["C", 0.6667, 0.1667, 0.4697], ["C", 0.8333, 0.5, 0.4697], ["C", 0.0, 0.8333, 0.4697], ["C", 0.0, 0.3333, 0.4697], ["Si", 0.1667, 0.6667, 0.4289], ["Si", 0.3333, 0.0, 0.4289], ["Si", 0.1667, 0.1667, 0.4289], ["Si", 0.3333, 0.5, 0.4289], ["Si", 0.5, 0.8333, 0.4289], ["Si", 0.5, 0.3333, 0.4289], ["Si", 0.6667, 0.6667, 0.4289], ["Si", 0.8333, 0.0, 0.4289], ["Si", 0.6667, 0.1667, 0.4289], ["Si", 0.8333, 0.5, 0.4289], ["Si", 0.0, 0.8333, 0.4289], ["Si", 0.0, 0.3333, 0.4289], ["C", 1.0, 0.5, 0.4154], ["C", 0.1667, 0.8333, 0.4154], ["C", 0.0, 0.0, 0.4154], ["C", 0.1667, 0.3333, 0.4154], ["C", 0.3333, 0.6667, 0.4154], ["C", 0.3333, 0.1667, 0.4154], ["C", 0.5, 0.5, 0.4154], ["C", 0.6667, 0.8333, 0.4154], ["C", 0.5, 1.0, 0.4154], ["C", 0.6667, 0.3333, 0.4154], ["C", 0.8333, 0.6667, 0.4154], ["C", 0.8333, 0.1667, 0.4154], ["Si", 1.0, 0.5, 0.3745], ["Si", 0.1667, 0.8333, 0.3745], ["Si", 0.0, 0.0, 0.3745], ["Si", 0.1667, 0.3333, 0.3745], ["Si", 0.3333, 0.6667, 0.3745], ["Si", 0.3333, 0.1667, 0.3745], ["Si", 0.5, 0.5, 0.3745], ["Si", 0.6667, 0.8333, 0.3745], ["Si", 0.5, 1.0, 0.3745], ["Si", 0.6667, 0.3333, 0.3745], ["Si", 0.8333, 0.6667, 0.3745], ["Si", 0.8333, 0.1667, 0.3745], ["C", 0.1667, 0.6667, 0.3609], ["C", 0.3333, 0.0, 0.3609], ["C", 0.1667, 0.1667, 0.3609], ["C", 0.3333, 0.5, 0.3609], ["C", 0.5, 0.8333, 0.3609], ["C", 0.5, 0.3333, 0.3609], ["C", 0.6667, 0.6667, 0.3609], ["C", 0.8333, 0.0, 0.3609], ["C", 0.6667, 0.1667, 0.3609], ["C", 0.8333, 0.5, 0.3609], ["C", 0.0, 0.8333, 0.3609], ["C", 0.0, 0.3333, 0.3609], ["H", 0.1667, 0.6667, 0.3378], ["H", 0.3333, 0.0, 0.3378], ["H", 0.1667, 0.1667, 0.3378], ["H", 0.3333, 0.5, 0.3378], ["H", 0.5, 0.8333, 0.3378], ["H", 0.5, 0.3333, 0.3378], ["H", 0.6667, 0.6667, 0.3378], ["H", 0.8333, 0.0, 0.3378], ["H", 0.6667, 0.1667, 0.3378], ["H", 0.8333, 0.5, 0.3378], ["H", 0.0, 0.8333, 0.3378], ["H", 0.0, 0.3333, 0.3378], ["Si", 0.0012, 0.4968, 0.9986], ["Si", 0.1656, 0.8342, 0.0007], ["Si", 0.0055, 0.0067, 0.0011], ["Si", 0.1674, 0.3293, 0.0011], ["Si", 0.3371, 0.6644, 0.999], ["Si", 0.3264, 0.1659, 0.0005], ["Si", 0.4987, 0.5041, 0.999], ["Si", 0.6738, 0.8447, 0.9983], ["Si", 0.501, 0.0053, 0.0008], ["Si", 0.6669, 0.3291, 0.9992], ["Si", 0.8418, 0.6705, 0.9991], ["Si", 0.8344, 0.1651, 0.0017], ["C", 0.169, 0.667, 0.0121], ["C", 0.3322, 0.0008, 0.0135], ["C", 0.1678, 0.1675, 0.0164], ["C", 0.3331, 0.4995, 0.0142], ["C", 0.502, 0.8361, 0.0122], ["C", 0.5003, 0.3344, 0.0115], ["C", 0.6711, 0.6718, 0.0108], ["C", 0.8366, 0.0013, 0.0145], ["C", 0.6682, 0.1673, 0.0147], ["C", 0.8329, 0.4989, 0.0122], ["C", 0.0017, 0.836, 0.0142], ["C", 0.001, 0.3324, 0.0137], ["Si", 0.1672, 0.6664, 0.0538], ["Si", 0.3327, 0.0, 0.0545], ["Si", 0.1669, 0.1668, 0.0556], ["Si", 0.3331, 0.4998, 0.0545], ["Si", 0.5005, 0.8337, 0.0538], ["Si", 0.5, 0.3338, 0.0537], ["Si", 0.6678, 0.668, 0.0534], ["Si", 0.8338, 0.9999, 0.0548], ["Si", 0.667, 0.167, 0.0549], ["Si", 0.8329, 0.4995, 0.0538], ["Si", 0.0001, 0.8338, 0.0547], ["Si", 0.0002, 0.3333, 0.0544], ["C", 0.1667, 0.5, 0.0679], ["C", 0.3333, 0.8333, 0.0679], ["C", 0.1667, 1.0, 0.0679], ["C", 0.3333, 0.3333, 0.0679], ["C", 0.5, 0.6667, 0.0679], ["C", 0.5, 0.1667, 0.0679], ["C", 0.6667, 0.5, 0.0679], ["C", 0.8333, 0.8333, 0.0679], ["C", 0.6667, 1.0, 0.0679], ["C", 0.8333, 0.3333, 0.0679], ["C", 0.0, 0.6667, 0.0679], ["C", 0.0, 0.1667, 0.0679], ["Si", 0.1667, 0.5, 0.1088], ["Si", 0.3333, 0.8333, 0.1088], ["Si", 0.1667, 1.0, 0.1088], ["Si", 0.3333, 0.3333, 0.1088], ["Si", 0.5, 0.6667, 0.1088], ["Si", 0.5, 0.1667, 0.1088], ["Si", 0.6667, 0.5, 0.1088], ["Si", 0.8333, 0.8333, 0.1088], ["Si", 0.6667, 1.0, 0.1088], ["Si", 0.8333, 0.3333, 0.1088], ["Si", 0.0, 0.6667, 0.1088], ["Si", 0.0, 0.1667, 0.1088], ["C", 0.1667, 0.6667, 0.1224], ["C", 0.3333, 0.0, 0.1224], ["C", 0.1667, 0.1667, 0.1224], ["C", 0.3333, 0.5, 0.1224], ["C", 0.5, 0.8333, 0.1224], ["C", 0.5, 0.3333, 0.1224], ["C", 0.6667, 0.6667, 0.1224], ["C", 0.8333, 0.0, 0.1224], ["C", 0.6667, 0.1667, 0.1224], ["C", 0.8333, 0.5, 0.1224], ["C", 0.0, 0.8333, 0.1224], ["C", 0.0, 0.3333, 0.1224], ["Si", 0.1667, 0.6667, 0.1632], ["Si", 0.3333, 0.0, 0.1632], ["Si", 0.1667, 0.1667, 0.1632], ["Si", 0.3333, 0.5, 0.1632], ["Si", 0.5, 0.8333, 0.1632], ["Si", 0.5, 0.3333, 0.1632], ["Si", 0.6667, 0.6667, 0.1632], ["Si", 0.8333, 0.0, 0.1632], ["Si", 0.6667, 0.1667, 0.1632], ["Si", 0.8333, 0.5, 0.1632], ["Si", 0.0, 0.8333, 0.1632], ["Si", 0.0, 0.3333, 0.1632], ["C", 1.0, 0.5, 0.1767], ["C", 0.1667, 0.8333, 0.1767], ["C", 0.0, 0.0, 0.1767], ["C", 0.1667, 0.3333, 0.1767], ["C", 0.3333, 0.6667, 0.1767], ["C", 0.3333, 0.1667, 0.1767], ["C", 0.5, 0.5, 0.1767], ["C", 0.6667, 0.8333, 0.1767], ["C", 0.5, 1.0, 0.1767], ["C", 0.6667, 0.3333, 0.1767], ["C", 0.8333, 0.6667, 0.1767], ["C", 0.8333, 0.1667, 0.1767], ["Si", 1.0, 0.5, 0.2176], ["Si", 0.1667, 0.8333, 0.2176], ["Si", 0.0, 0.0, 0.2176], ["Si", 0.1667, 0.3333, 0.2176], ["Si", 0.3333, 0.6667, 0.2176], ["Si", 0.3333, 0.1667, 0.2176], ["Si", 0.5, 0.5, 0.2176], ["Si", 0.6667, 0.8333, 0.2176], ["Si", 0.5, 1.0, 0.2176], ["Si", 0.6667, 0.3333, 0.2176], ["Si", 0.8333, 0.6667, 0.2176], ["Si", 0.8333, 0.1667, 0.2176], ["C", 0.1667, 0.6667, 0.2312], ["C", 0.3333, 0.0, 0.2312], ["C", 0.1667, 0.1667, 0.2312], ["C", 0.3333, 0.5, 0.2312], ["C", 0.5, 0.8333, 0.2312], ["C", 0.5, 0.3333, 0.2312], ["C", 0.6667, 0.6667, 0.2312], ["C", 0.8333, 0.0, 0.2312], ["C", 0.6667, 0.1667, 0.2312], ["C", 0.8333, 0.5, 0.2312], ["C", 0.0, 0.8333, 0.2312], ["C", 0.0, 0.3333, 0.2312], ["H", 0.1667, 0.6667, 0.2544], ["H", 0.3333, 0.0, 0.2544], ["H", 0.1667, 0.1667, 0.2544], ["H", 0.3333, 0.5, 0.2544], ["H", 0.5, 0.8333, 0.2544], ["H", 0.5, 0.3333, 0.2544], ["H", 0.6667, 0.6667, 0.2544], ["H", 0.8333, 0.0, 0.2544], ["H", 0.6667, 0.1667, 0.2544], ["H", 0.8333, 0.5, 0.2544], ["H", 0.0, 0.8333, 0.2544], ["H", 0.0, 0.3333, 0.2544], ["B", 0.7337, 0.4942, 0.6391], ["O", 0.9545, 0.0031, 0.7234], ["Y", 0.1429, 0.9886, 0.7788], ["O", 0.1161, 0.526, 0.7381], ["Y", 0.9596, 0.9859, 0.6739], ["O", 0.2739, 0.6214, 0.7759], ["O", 0.5124, 0.7727, 0.8881], ["O", 0.5725, 0.0517, 0.8626], ["O", 0.4131, 0.5708, 0.9205], ["O", 0.339, 0.5311, 0.8735], ["O", 0.3194, 0.9636, 0.8811], ["O", 0.9988, 0.0048, 0.6282], ["B", 0.0953, 0.2671, 0.8554], ["O", 0.9503, 0.169, 0.8474], ["O", 0.8108, 0.1522, 0.7032], ["B", 0.8059, 0.8578, 0.8059], ["B", 0.8562, 0.8709, 0.7306], ["B", 0.601, 0.8449, 0.732], ["O", 0.2742, 0.7177, 0.6752], ["B", 0.4182, 0.5831, 0.9491], ["O", 0.7152, 0.8269, 0.7406], ["O", 0.2736, 0.3181, 0.7135], ["O", 0.1649, 0.389, 0.8393], ["O", 0.5541, 0.4772, 0.8093], ["O", 0.4445, 0.8339, 0.7995], ["B", 0.1576, 0.1693, 0.956], ["O", 0.2111, 0.1235, 0.6797], ["B", 0.9258, 0.1047, 0.8209], ["O", 0.3347, 0.9702, 0.7055], ["O", 0.1664, 0.1628, 0.9245], ["O", 0.605, 0.9737, 0.729], ["O", 0.9367, 0.7016, 0.874], ["B", 0.6981, 0.116, 0.7223], ["B", 0.7257, 0.3555, 0.7318], ["O", 0.147, 0.833, 0.9646], ["O", 0.0288, 0.648, 0.7113], ["B", 0.829, 0.7193, 0.8615], ["O", 0.8608, 0.4454, 0.7418], ["O", 0.8208, 0.1477, 0.9662], ["O", 0.6545, 0.4077, 0.7143], ["B", 0.3555, 0.6881, 0.801], ["O", 0.6658, 0.8279, 0.6286], ["O", 0.154, 0.2245, 0.8766], ["O", 0.3518, 0.2144, 0.6273], ["B", 0.4153, 0.9343, 0.7869], ["O", 0.8151, 0.8342, 0.8675], ["O", 0.7292, 0.7989, 0.6769], ["B", 0.0022, 0.7724, 0.7123], ["O", 0.6758, 0.7326, 0.8074], ["O", 0.7547, 0.0453, 0.9207], ["O", 0.493, 0.005, 0.6287], ["B", 0.4467, 0.008, 0.8718], ["O", 0.169, 0.3009, 0.9666], ["B", 0.1004, 0.2621, 0.7806], ["O", 0.6915, 0.8847, 0.9632], ["O", 0.8813, 0.6862, 0.964], ["B", 0.2828, 0.2635, 0.6865], ["O", 0.4832, 0.4776, 0.6254], ["B", 0.9812, 0.5032, 0.7231], ["B", 0.5439, 0.4321, 0.7811], ["B", 0.9492, 0.65, 0.8997], ["O", 0.0319, 0.7644, 0.9211], ["O", 0.0332, 0.1532, 0.8], ["O", 0.9925, 0.4985, 0.6265], ["O", 0.9025, 0.5138, 0.9067], ["B", 0.6566, 0.6078, 0.8201], ["O", 0.4953, 0.1578, 0.9247], ["B", 0.153, 0.5035, 0.7652], ["O", 0.6559, 0.2957, 0.9635], ["O", 0.0202, 0.8218, 0.6831], ["O", 0.6733, 0.3667, 0.6247], ["O", 0.5476, 0.2325, 0.6756], ["B", 0.2895, 0.5165, 0.8464], ["O", 0.1181, 0.8831, 0.7317], ["B", 0.7536, 0.0184, 0.9488], ["Y", 0.2917, 0.7635, 0.728], ["Y", 0.3581, 0.0347, 0.6592], ["O", 0.2903, 0.154, 0.9656], ["O", 0.3222, 0.6641, 0.6279], ["O", 0.7379, 0.6092, 0.8428], ["Y", 0.0498, 0.6539, 0.6605], ["O", 0.6631, 0.2094, 0.7338], ["O", 0.1336, 0.3218, 0.6266], ["B", 0.0009, 0.2586, 0.6399], ["O", 0.8679, 0.191, 0.6268], ["B", 0.4258, 0.6339, 0.8938], ["O", 0.51, 0.0765, 0.7918], ["O", 0.2953, 0.8882, 0.7695], ["B", 0.2479, 0.9981, 0.7218], ["O", 0.4886, 0.7124, 0.6663], ["O", 0.0777, 0.375, 0.7793], ["O", 1.0, 0.2457, 0.6701], ["B", 0.6346, 0.3626, 0.6847], ["O", 0.1733, 0.8432, 0.6294], ["O", 0.5406, 0.3017, 0.7774], ["B", 0.5491, 0.1642, 0.9505], ["O", 0.4759, 0.7212, 0.7269], ["O", 0.3787, 0.3713, 0.6683], ["B", 0.0124, 0.7508, 0.9503], ["B", 0.12, 0.2341, 0.9051], ["O", 0.3523, 0.6208, 0.8257], ["O", 0.8178, 0.631, 0.6273], ["B", 0.6299, 0.7798, 0.6568], ["B", 0.4017, 0.3515, 0.64], ["O", 0.5443, 0.5078, 0.7578], ["Y", 0.263, 0.012, 0.9234], ["O", 0.1899, 0.2403, 0.7623], ["O", 0.0281, 0.0353, 0.9662], ["O", 0.4999, 0.0328, 0.9657], ["Y", 0.7089, 0.9517, 0.8757], ["O", 0.3251, 0.131, 0.8027], ["O", 0.4869, 0.521, 0.9641], ["O", 0.7206, 0.4912, 0.6687], ["O", 0.9272, 0.8676, 0.7953], ["O", 0.2886, 0.1265, 0.7368], ["B", 0.2489, 0.2314, 0.7367], ["B", 0.3625, 0.7002, 0.6562], ["Y", 0.887, 0.3362, 0.93], ["O", 0.3547, 0.6517, 0.964], ["O", 0.9589, 0.4142, 0.6961], ["O", 0.0454, 0.2979, 0.912], ["O", 0.997, 0.4848, 0.9644], ["B", 0.9205, 0.2742, 0.6906], ["B", 0.4576, 0.1729, 0.7917], ["O", 0.8004, 0.9795, 0.8171], ["Y", 0.6082, 0.6024, 0.7176], ["O", 0.8643, 0.744, 0.7256]]}, "structure_after_r2scan": {"lattice_angstrom": [[9.228, 5.328, 0.0], [-9.228, 5.328, 0.0], [0.0, 0.0, 46.281]], "sites_fractional": [["Si", 0.9988, 0.4988, 0.5916], ["Si", 0.1669, 0.8346, 0.594], ["Si", 0.9986, 0.9983, 0.5939], ["Si", 0.1597, 0.3308, 0.5912], ["Si", 0.3318, 0.6671, 0.5926], ["Si", 0.3353, 0.1728, 0.591], ["Si", 0.4964, 0.4964, 0.59], ["Si", 0.666, 0.8325, 0.5931], ["Si", 0.4991, 0.9995, 0.5941], ["Si", 0.6681, 0.3361, 0.5893], ["Si", 0.8313, 0.6601, 0.5916], ["Si", 0.837, 0.169, 0.5916], ["C", 0.167, 0.6684, 0.5791], ["C", 0.3329, 0.0026, 0.5798], ["C", 0.1654, 0.1662, 0.5789], ["C", 0.3296, 0.4989, 0.579], ["C", 0.4997, 0.833, 0.5795], ["C", 0.5001, 0.3334, 0.5766], ["C", 0.6654, 0.665, 0.5793], ["C", 0.8322, 0.9989, 0.5793], ["C", 0.667, 0.1662, 0.5797], ["C", 0.8346, 0.4998, 0.5767], ["C", 0.998, 0.8308, 0.58], ["C", 0.9989, 0.334, 0.5771], ["Si", 0.1667, 0.6673, 0.5382], ["Si", 0.333, 0.0002, 0.5384], ["Si", 0.1661, 0.1661, 0.5379], ["Si", 0.332, 0.4998, 0.5378], ["Si", 0.4999, 0.8335, 0.5384], ["Si", 0.4998, 0.333, 0.5367], ["Si", 0.6667, 0.6666, 0.5379], ["Si", 0.8331, 0.9996, 0.5383], ["Si", 0.6667, 0.166, 0.5381], ["Si", 0.8341, 0.5003, 0.5369], ["Si", 0.9996, 0.8327, 0.5385], ["Si", 0.9998, 0.3336, 0.5372], ["C", 0.1667, 0.5, 0.5242], ["C", 0.3333, 0.8333, 0.5242], ["C", 0.1667, 1.0, 0.5242], ["C", 0.3333, 0.3333, 0.5242], ["C", 0.5, 0.6667, 0.5242], ["C", 0.5, 0.1667, 0.5242], ["C", 0.6667, 0.5, 0.5242], ["C", 0.8333, 0.8333, 0.5242], ["C", 0.6667, 1.0, 0.5242], ["C", 0.8333, 0.3333, 0.5242], ["C", 0.0, 0.6667, 0.5242], ["C", 0.0, 0.1667, 0.5242], ["Si", 0.1667, 0.5, 0.4833], ["Si", 0.3333, 0.8333, 0.4833], ["Si", 0.1667, 1.0, 0.4833], ["Si", 0.3333, 0.3333, 0.4833], ["Si", 0.5, 0.6667, 0.4833], ["Si", 0.5, 0.1667, 0.4833], ["Si", 0.6667, 0.5, 0.4833], ["Si", 0.8333, 0.8333, 0.4833], ["Si", 0.6667, 1.0, 0.4833], ["Si", 0.8333, 0.3333, 0.4833], ["Si", 0.0, 0.6667, 0.4833], ["Si", 0.0, 0.1667, 0.4833], ["C", 0.1667, 0.6667, 0.4697], ["C", 0.3333, 0.0, 0.4697], ["C", 0.1667, 0.1667, 0.4697], ["C", 0.3333, 0.5, 0.4697], ["C", 0.5, 0.8333, 0.4697], ["C", 0.5, 0.3333, 0.4697], ["C", 0.6667, 0.6667, 0.4697], ["C", 0.8333, 0.0, 0.4697], ["C", 0.6667, 0.1667, 0.4697], ["C", 0.8333, 0.5, 0.4697], ["C", 0.0, 0.8333, 0.4697], ["C", 0.0, 0.3333, 0.4697], ["Si", 0.1667, 0.6667, 0.4289], ["Si", 0.3333, 0.0, 0.4289], ["Si", 0.1667, 0.1667, 0.4289], ["Si", 0.3333, 0.5, 0.4289], ["Si", 0.5, 0.8333, 0.4289], ["Si", 0.5, 0.3333, 0.4289], ["Si", 0.6667, 0.6667, 0.4289], ["Si", 0.8333, 0.0, 0.4289], ["Si", 0.6667, 0.1667, 0.4289], ["Si", 0.8333, 0.5, 0.4289], ["Si", 0.0, 0.8333, 0.4289], ["Si", 0.0, 0.3333, 0.4289], ["C", 1.0, 0.5, 0.4154], ["C", 0.1667, 0.8333, 0.4154], ["C", 0.0, 0.0, 0.4154], ["C", 0.1667, 0.3333, 0.4154], ["C", 0.3333, 0.6667, 0.4154], ["C", 0.3333, 0.1667, 0.4154], ["C", 0.5, 0.5, 0.4154], ["C", 0.6667, 0.8333, 0.4154], ["C", 0.5, 1.0, 0.4154], ["C", 0.6667, 0.3333, 0.4154], ["C", 0.8333, 0.6667, 0.4154], ["C", 0.8333, 0.1667, 0.4154], ["Si", 1.0, 0.5, 0.3745], ["Si", 0.1667, 0.8333, 0.3745], ["Si", 0.0, 0.0, 0.3745], ["Si", 0.1667, 0.3333, 0.3745], ["Si", 0.3333, 0.6667, 0.3745], ["Si", 0.3333, 0.1667, 0.3745], ["Si", 0.5, 0.5, 0.3745], ["Si", 0.6667, 0.8333, 0.3745], ["Si", 0.5, 1.0, 0.3745], ["Si", 0.6667, 0.3333, 0.3745], ["Si", 0.8333, 0.6667, 0.3745], ["Si", 0.8333, 0.1667, 0.3745], ["C", 0.1667, 0.6667, 0.3609], ["C", 0.3333, 0.0, 0.3609], ["C", 0.1667, 0.1667, 0.3609], ["C", 0.3333, 0.5, 0.3609], ["C", 0.5, 0.8333, 0.3609], ["C", 0.5, 0.3333, 0.3609], ["C", 0.6667, 0.6667, 0.3609], ["C", 0.8333, 0.0, 0.3609], ["C", 0.6667, 0.1667, 0.3609], ["C", 0.8333, 0.5, 0.3609], ["C", 0.0, 0.8333, 0.3609], ["C", 0.0, 0.3333, 0.3609], ["H", 0.1667, 0.6667, 0.3378], ["H", 0.3333, 0.0, 0.3378], ["H", 0.1667, 0.1667, 0.3378], ["H", 0.3333, 0.5, 0.3378], ["H", 0.5, 0.8333, 0.3378], ["H", 0.5, 0.3333, 0.3378], ["H", 0.6667, 0.6667, 0.3378], ["H", 0.8333, 0.0, 0.3378], ["H", 0.6667, 0.1667, 0.3378], ["H", 0.8333, 0.5, 0.3378], ["H", 0.0, 0.8333, 0.3378], ["H", 0.0, 0.3333, 0.3378], ["Si", 0.0005, 0.4955, 0.9985], ["Si", 0.1655, 0.8332, 0.0013], ["Si", 0.0045, 0.005, 0.0013], ["Si", 0.1665, 0.328, 0.001], ["Si", 0.3356, 0.6631, 0.9994], ["Si", 0.3264, 0.1651, 0.0007], ["Si", 0.4983, 0.503, 0.9991], ["Si", 0.6722, 0.8421, 0.9988], ["Si", 0.4998, 0.004, 0.0009], ["Si", 0.6664, 0.3282, 0.9993], ["Si", 0.8414, 0.6692, 0.9992], ["Si", 0.8331, 0.1632, 0.0016], ["C", 0.1681, 0.6656, 0.0123], ["C", 0.3319, 0.0001, 0.0137], ["C", 0.1672, 0.1667, 0.0163], ["C", 0.3322, 0.498, 0.0142], ["C", 0.5008, 0.8348, 0.0123], ["C", 0.5001, 0.3338, 0.0115], ["C", 0.6708, 0.6702, 0.0109], ["C", 0.8358, 0.0, 0.0146], ["C", 0.6677, 0.1661, 0.0146], ["C", 0.8326, 0.4978, 0.0122], ["C", 0.0011, 0.8351, 0.0143], ["C", 0.0002, 0.3311, 0.0134], ["Si", 0.1669, 0.666, 0.0538], ["Si", 0.3326, 0.9998, 0.0546], ["Si", 0.1667, 0.1667, 0.0555], ["Si", 0.3327, 0.4992, 0.0545], ["Si", 0.5002, 0.8336, 0.0539], ["Si", 0.4998, 0.3336, 0.0537], ["Si", 0.6678, 0.6677, 0.0534], ["Si", 0.8338, 0.9998, 0.0548], ["Si", 0.667, 0.1667, 0.0548], ["Si", 0.8328, 0.4992, 0.0537], ["Si", 0.9999, 0.8338, 0.0547], ["Si", 0.0, 0.3329, 0.0543], ["C", 0.1667, 0.5, 0.0679], ["C", 0.3333, 0.8333, 0.0679], ["C", 0.1667, 1.0, 0.0679], ["C", 0.3333, 0.3333, 0.0679], ["C", 0.5, 0.6667, 0.0679], ["C", 0.5, 0.1667, 0.0679], ["C", 0.6667, 0.5, 0.0679], ["C", 0.8333, 0.8333, 0.0679], ["C", 0.6667, 1.0, 0.0679], ["C", 0.8333, 0.3333, 0.0679], ["C", 0.0, 0.6667, 0.0679], ["C", 0.0, 0.1667, 0.0679], ["Si", 0.1667, 0.5, 0.1088], ["Si", 0.3333, 0.8333, 0.1088], ["Si", 0.1667, 1.0, 0.1088], ["Si", 0.3333, 0.3333, 0.1088], ["Si", 0.5, 0.6667, 0.1088], ["Si", 0.5, 0.1667, 0.1088], ["Si", 0.6667, 0.5, 0.1088], ["Si", 0.8333, 0.8333, 0.1088], ["Si", 0.6667, 1.0, 0.1088], ["Si", 0.8333, 0.3333, 0.1088], ["Si", 0.0, 0.6667, 0.1088], ["Si", 0.0, 0.1667, 0.1088], ["C", 0.1667, 0.6667, 0.1224], ["C", 0.3333, 0.0, 0.1224], ["C", 0.1667, 0.1667, 0.1224], ["C", 0.3333, 0.5, 0.1224], ["C", 0.5, 0.8333, 0.1224], ["C", 0.5, 0.3333, 0.1224], ["C", 0.6667, 0.6667, 0.1224], ["C", 0.8333, 0.0, 0.1224], ["C", 0.6667, 0.1667, 0.1224], ["C", 0.8333, 0.5, 0.1224], ["C", 0.0, 0.8333, 0.1224], ["C", 0.0, 0.3333, 0.1224], ["Si", 0.1667, 0.6667, 0.1632], ["Si", 0.3333, 0.0, 0.1632], ["Si", 0.1667, 0.1667, 0.1632], ["Si", 0.3333, 0.5, 0.1632], ["Si", 0.5, 0.8333, 0.1632], ["Si", 0.5, 0.3333, 0.1632], ["Si", 0.6667, 0.6667, 0.1632], ["Si", 0.8333, 0.0, 0.1632], ["Si", 0.6667, 0.1667, 0.1632], ["Si", 0.8333, 0.5, 0.1632], ["Si", 0.0, 0.8333, 0.1632], ["Si", 0.0, 0.3333, 0.1632], ["C", 1.0, 0.5, 0.1767], ["C", 0.1667, 0.8333, 0.1767], ["C", 0.0, 0.0, 0.1767], ["C", 0.1667, 0.3333, 0.1767], ["C", 0.3333, 0.6667, 0.1767], ["C", 0.3333, 0.1667, 0.1767], ["C", 0.5, 0.5, 0.1767], ["C", 0.6667, 0.8333, 0.1767], ["C", 0.5, 1.0, 0.1767], ["C", 0.6667, 0.3333, 0.1767], ["C", 0.8333, 0.6667, 0.1767], ["C", 0.8333, 0.1667, 0.1767], ["Si", 1.0, 0.5, 0.2176], ["Si", 0.1667, 0.8333, 0.2176], ["Si", 0.0, 0.0, 0.2176], ["Si", 0.1667, 0.3333, 0.2176], ["Si", 0.3333, 0.6667, 0.2176], ["Si", 0.3333, 0.1667, 0.2176], ["Si", 0.5, 0.5, 0.2176], ["Si", 0.6667, 0.8333, 0.2176], ["Si", 0.5, 1.0, 0.2176], ["Si", 0.6667, 0.3333, 0.2176], ["Si", 0.8333, 0.6667, 0.2176], ["Si", 0.8333, 0.1667, 0.2176], ["C", 0.1667, 0.6667, 0.2312], ["C", 0.3333, 0.0, 0.2312], ["C", 0.1667, 0.1667, 0.2312], ["C", 0.3333, 0.5, 0.2312], ["C", 0.5, 0.8333, 0.2312], ["C", 0.5, 0.3333, 0.2312], ["C", 0.6667, 0.6667, 0.2312], ["C", 0.8333, 0.0, 0.2312], ["C", 0.6667, 0.1667, 0.2312], ["C", 0.8333, 0.5, 0.2312], ["C", 0.0, 0.8333, 0.2312], ["C", 0.0, 0.3333, 0.2312], ["H", 0.1667, 0.6667, 0.2544], ["H", 0.3333, 0.0, 0.2544], ["H", 0.1667, 0.1667, 0.2544], ["H", 0.3333, 0.5, 0.2544], ["H", 0.5, 0.8333, 0.2544], ["H", 0.5, 0.3333, 0.2544], ["H", 0.6667, 0.6667, 0.2544], ["H", 0.8333, 0.0, 0.2544], ["H", 0.6667, 0.1667, 0.2544], ["H", 0.8333, 0.5, 0.2544], ["H", 0.0, 0.8333, 0.2544], ["H", 0.0, 0.3333, 0.2544], ["B", 0.7414, 0.4861, 0.639], ["O", 0.9495, 0.9801, 0.7234], ["Y", 0.1401, 0.9364, 0.7826], ["O", 0.1168, 0.5196, 0.7412], ["Y", 0.9665, 0.9767, 0.6742], ["O", 0.2734, 0.5845, 0.7793], ["O", 0.4956, 0.7433, 0.8876], ["O", 0.5652, 0.0368, 0.863], ["O", 0.3885, 0.5493, 0.9215], ["O", 0.3258, 0.4961, 0.8742], ["O", 0.3155, 0.9648, 0.8813], ["O", 0.0018, 0.0026, 0.6285], ["B", 0.1069, 0.2308, 0.8506], ["O", 0.97, 0.1371, 0.8392], ["O", 0.8036, 0.125, 0.7021], ["B", 0.8096, 0.822, 0.8062], ["B", 0.8506, 0.8476, 0.7298], ["B", 0.5934, 0.8171, 0.731], ["O", 0.2783, 0.7248, 0.6745], ["B", 0.4076, 0.5734, 0.9499], ["O", 0.7089, 0.8023, 0.7399], ["O", 0.3483, 0.318, 0.7166], ["O", 0.195, 0.3514, 0.8348], ["O", 0.5616, 0.4426, 0.8133], ["O", 0.4562, 0.8029, 0.7995], ["B", 0.1559, 0.1664, 0.9559], ["O", 0.2216, 0.1215, 0.6823], ["B", 0.9407, 0.0717, 0.8129], ["O", 0.334, 0.9673, 0.708], ["O", 0.1651, 0.1567, 0.9244], ["O", 0.5944, 0.9447, 0.7268], ["O", 0.9409, 0.7095, 0.8755], ["B", 0.6921, 0.089, 0.7214], ["B", 0.7287, 0.3318, 0.7324], ["O", 0.1486, 0.8321, 0.9651], ["O", 0.0205, 0.6222, 0.7104], ["B", 0.8234, 0.7116, 0.8634], ["O", 0.8604, 0.4228, 0.7436], ["O", 0.8189, 0.1438, 0.9658], ["O", 0.6637, 0.3876, 0.7141], ["B", 0.3665, 0.6566, 0.8019], ["O", 0.6711, 0.827, 0.6281], ["O", 0.144, 0.1924, 0.8757], ["O", 0.3542, 0.2075, 0.6276], ["B", 0.4241, 0.9017, 0.7873], ["O", 0.8067, 0.8269, 0.8665], ["O", 0.7352, 0.7952, 0.6761], ["B", 0.9994, 0.7494, 0.7132], ["O", 0.6783, 0.6987, 0.8083], ["O", 0.7447, 0.0326, 0.921], ["O", 0.4909, 0.9964, 0.6287], ["B", 0.4411, 0.0037, 0.8718], ["O", 0.1669, 0.2987, 0.9662], ["B", 0.121, 0.2506, 0.7783], ["O", 0.6889, 0.8798, 0.9637], ["O", 0.8826, 0.6842, 0.9641], ["B", 0.3162, 0.2585, 0.6886], ["O", 0.4812, 0.4726, 0.6254], ["B", 0.9811, 0.4828, 0.7246], ["B", 0.5517, 0.402, 0.7848], ["B", 0.9536, 0.6477, 0.9], ["O", 0.0372, 0.7566, 0.9218], ["O", 0.0509, 0.118, 0.7917], ["O", 0.9903, 0.4928, 0.6264], ["O", 0.9062, 0.5096, 0.9054], ["B", 0.6555, 0.5784, 0.8235], ["O", 0.4989, 0.1562, 0.9243], ["B", 0.1501, 0.4787, 0.767], ["O", 0.6564, 0.2947, 0.9635], ["O", 0.0265, 0.8127, 0.685], ["O", 0.6705, 0.3608, 0.6243], ["O", 0.5584, 0.2173, 0.675], ["B", 0.3015, 0.4831, 0.8456], ["O", 0.1157, 0.8515, 0.7341], ["B", 0.7493, 0.0119, 0.9493], ["Y", 0.2929, 0.7498, 0.7261], ["Y", 0.3587, 0.0225, 0.6598], ["O", 0.2899, 0.1526, 0.9657], ["O", 0.324, 0.6604, 0.628], ["O", 0.7254, 0.5876, 0.8486], ["Y", 0.0484, 0.6484, 0.6595], ["O", 0.665, 0.1852, 0.7344], ["O", 0.1336, 0.3169, 0.6269], ["B", 0.0004, 0.2466, 0.64], ["O", 0.8678, 0.1857, 0.627], ["B", 0.408, 0.6045, 0.894], ["O", 0.5142, 0.0446, 0.793], ["O", 0.3038, 0.8563, 0.77], ["B", 0.2386, 0.9786, 0.7247], ["O", 0.4972, 0.7316, 0.6664], ["O", 0.0669, 0.342, 0.7783], ["O", 0.9978, 0.2259, 0.6701], ["B", 0.6482, 0.3468, 0.6841], ["O", 0.1713, 0.8391, 0.6295], ["O", 0.533, 0.2664, 0.7796], ["B", 0.5511, 0.1636, 0.9505], ["O", 0.4677, 0.691, 0.7275], ["O", 0.4004, 0.3647, 0.669], ["B", 0.0145, 0.7465, 0.9509], ["B", 0.1132, 0.2162, 0.9035], ["O", 0.3737, 0.5967, 0.8271], ["O", 0.82, 0.625, 0.6277], ["B", 0.637, 0.7836, 0.6565], ["B", 0.4088, 0.3454, 0.6399], ["O", 0.5667, 0.487, 0.762], ["Y", 0.2671, 0.0105, 0.9247], ["O", 0.2432, 0.2909, 0.7621], ["O", 0.0272, 0.0333, 0.9663], ["O", 0.4976, 0.0317, 0.9657], ["Y", 0.6893, 0.9286, 0.878], ["O", 0.3231, 0.0888, 0.805], ["O", 0.4846, 0.5194, 0.9643], ["O", 0.7399, 0.4767, 0.6687], ["O", 0.9347, 0.8221, 0.8021], ["O", 0.258, 0.0943, 0.7425], ["B", 0.285, 0.2336, 0.7407], ["B", 0.3688, 0.7079, 0.6555], ["Y", 0.894, 0.3349, 0.9295], ["O", 0.35, 0.6478, 0.9643], ["O", 0.9653, 0.3882, 0.6994], ["O", 0.0371, 0.2803, 0.9091], ["O", 0.9973, 0.4833, 0.9641], ["B", 0.919, 0.2504, 0.6915], ["B", 0.4559, 0.136, 0.7937], ["O", 0.8097, 0.9536, 0.8082], ["Y", 0.6004, 0.5671, 0.7212], ["O", 0.8605, 0.721, 0.7258]]}, "definitions": "The barrier for holes is the channel's valence edge less the insulator's, and that for electrons is the insulator's conduction edge less the channel's. By our own rule, the glass's valence edge passes over one filled level for every 20 anions, which in oxides usually puts it 0.2 to 0.7 eV under the highest, and with nitrogen can put it further. Its conduction edge passes over up to as many empty levels that are spread over fewer than ten atoms.", "run_times": ["r²SCAN and HSE06 on the channel's crystal (8 atoms): 8 s on 16 vCPUs (Intel Xeon).", "melt, quench and vibrations of the glass with PET-MAD, 6 runs (125 atoms): 1,165 to 4,901 s each on 4 vCPUs (AMD EPYC, Intel Xeon).", "r²SCAN relaxation of the glass in the DFT code, 6 runs (125 atoms): 415 to 744 s each on 16 vCPUs (AMD EPYC, Intel Xeon).", "levels of the glass in the DFT code, once with HSE06 and twice with dielectric-dependent PBE0, 6 runs (125 atoms): 225 to 675 s each on 16 vCPUs (AMD EPYC, Intel Xeon).", "melt and quench of the insulator on the channel with PET-MAD, 10 runs (295 atoms): 1,354 to 3,001 s each on 16 vCPUs (AMD EPYC, Intel Xeon).", "r²SCAN relaxation of the stack in the DFT code, 10 runs (391 atoms): 212 to 540 s each on 16 vCPUs (Intel Xeon)."]}